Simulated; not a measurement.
{"title": "On Mo(110) with an adatom, one Mo atom takes 1 acac", "sort": "ligands on a metal's adatom", "process": "A model of a step in thermal atomic layer etching. Materials and reagents are varied systematically, so this pair needn't be a known or workable etch.", "surface": "Mo(110) with an adatom. The reacting atom is the added Mo. It starts with 4 Mo as neighbours.", "notation": "Each energy is that of its equation's right side less the left, so it's negative where energy is released. What isn't in square brackets is a gas. acac is acetylacetonate.", "series": [{"series": "On metals with an adatom, a metal atom takes 1 acac", "what_changes": "the surface", "here": "Mo(110) with an adatom"}, {"series": "On Mo(110) with an adatom, one Mo atom takes 1 of an anionic ligand", "what_changes": "the ligand", "here": "acac"}, {"series": "On Mo(110) with an adatom, one Mo atom takes one acac after another", "what_changes": "their number", "here": 1}], "method": {"slab": "The slab was cut from the crystal at r²SCAN+rVV10's lattice, with 3 atomic layers, of which the lowest is held at the bulk's places. One further atom sits where the crystal would go on. For this record DFT relaxed all but the 25 held atoms of the slab's 76 (Mo₇₆), in a periodic cell of 15.72 by 13.61 Å at 55° (1.75 nm²) that is 25 Å high.", "dft": "Plane-wave PAW DFT in our DFT code, with a cutoff of 570 eV (around which the plane waves fade out), a 3×3 mesh of k-points centred on Γ, Gaussian smearing of 0.1 eV and a dipole correction. Each gas is one molecule in a box, at the same cutoff. Structures were converged on r²SCAN+rVV10's own forces, to 0.03 eV/Å unless a doubt says otherwise, by our optimiser, in which a learned potential only chooses the next point. Each energy is then a single point with a search for lower electronic states, magnetic ones included. The values in rev-vdW-DF2 and RPBE are such single points on r²SCAN+rVV10's structures, and not those methods' own minima or saddles. RPBE has no dispersion term, so can put a state that dispersion binds, as it does a large adsorbed molecule, far too high.", "search": "Each changed surface was searched with the potential PET-MAD-S 1.6, learned from r²SCAN without spin, with D3(BJ) added, in 144 relaxations from random starts, short hot dynamics and ligands placed anew. The lowest forms were then annealed and ranked again by a second learned potential, for further starts. Only forms in which every ligand is whole and bonded to the reacting atom, and no other metal atom has moved by over 1.6 Å, were counted. Each ligand also had to be no more than 0.3 Å further from the adatom than from the terrace. More starts were then made from these states' forms and their relatives' (with other ligands, or more or fewer, on this slab or a like one), and most were first relaxed and ranked with a second learned potential. Such a start led DFT to the given form of [the surface with 1 acac on its Mo atom]. This record's counts and times leave out that ranking, and the starts that weren't kept. Molecules' shapes and spins were searched with the learned potential OrbMol-v2. DFT relaxed the lowest one or few of each, and its own lowest is given. A lower form may exist.", "crystal": "The bulk crystal is Mo in the space group Im-3m, relaxed in r²SCAN+rVV10, with a 21×21×21 mesh of k-points."}, "known_errors": ["This sort of step hasn't been checked against measurements on surfaces.", "A search with twice the effort and another seed led DFT to a form of one of the changed surfaces over 0.1 eV lower in 11 of 46 repeated cases (by up to 1.33 eV). Those repeats were made without any deeper search. On halides, slabs with 1.5 to 2.1 times the atoms changed 12 cases' energies by 0.076 eV on average (2.1% of their mean size), and by at most 0.22. VASP, on the same structures and where it found the same total moments, changed 26 cases' energies by 0.035 eV on average (1.3% of their mean size), and by at most 0.18. A finer k-mesh changed 24 cases' energies by 0.007 eV on average (0.2% of their mean size), and by at most 0.08.", "Molecules and crystals passed our check of the changes between like cases, against measured or tabulated enthalpies, which include the vibrations that these energies lack. r²SCAN+rVV10's mean errors, with their shares of the enthalpies' mean size, were 0.17 eV (5%) for 19 sublimations of halides, 0.10 eV (9%) for 13 gaseous dimers and adducts, 0.31 eV (33%) for 9 gas reactions that each exchange two to four F for Cl (half of it from InF₃ alone) and 0.33 eV (35%) for 4 reactions that form gaseous acetylacetonates. In the first two groups its values mostly lie above the enthalpies. On r²SCAN+rVV10's structures the four shares were 4, 8, 50 and 52% in HSE06-D3(BJ); 11, 10, 39 and 46% in rev-vdW-DF2; 43, 42, 41 and 53% in RPBE; 4, 5, 35 and 24% in ωB97M-V.", "Energies are electronic ones, extrapolated to no smearing, with no zero-point, thermal or entropy terms and no spin–orbit coupling. They hold for this slab and coverage, and the slab's size wasn't varied for this case.", "These are differences between minima. No barrier was calculated, nor any decomposition of the ligands, and each gas is the one written molecule, though some would condense or form larger ones."], "values": [{"quantity": "energy to take up the last ligand from its acid", "definition": "[the starting surface] + Hacac → [the surface with 1 acac on its Mo atom] + 0.5 H₂", "eV": {"r²SCAN+rVV10": -3.06, "rev-vdW-DF2": -2.71, "RPBE": -0.78}, "agreement": "The 2 methods with dispersion agree on the sign, and span 0.35 eV, or 11% of r²SCAN+rVV10's value. RPBE, without dispersion, has the same sign as r²SCAN+rVV10."}, {"quantity": "energy for the atom to leave with its ligands", "definition": "[the surface with 1 acac on its Mo atom] → [the surface without its Mo atom] + Mo(acac)", "eV": {"r²SCAN+rVV10": 6.87, "rev-vdW-DF2": 6.86, "RPBE": 4.39}, "agreement": "The 2 methods with dispersion agree on the sign, and span 0.01 eV, or 0% of r²SCAN+rVV10's value. RPBE, without dispersion, has the same sign as r²SCAN+rVV10."}, {"quantity": "energy of the whole removal from this site", "definition": "[the starting surface] + Hacac → [the surface without its Mo atom] + Mo(acac) + 0.5 H₂", "eV": {"r²SCAN+rVV10": 3.81, "rev-vdW-DF2": 4.15, "RPBE": 3.62}, "agreement": "The 2 methods with dispersion agree on the sign, and span 0.34 eV, or 9% of r²SCAN+rVV10's value. RPBE, without dispersion, has the same sign as r²SCAN+rVV10."}, {"quantity": "energy of the whole removal from the bulk crystal", "definition": "[one Mo atom's share of the bulk crystal] + Hacac → Mo(acac) + 0.5 H₂", "eV": {"r²SCAN+rVV10": 4.74, "rev-vdW-DF2": 5.03, "RPBE": 4.39}, "agreement": "The 2 methods with dispersion agree on the sign, and span 0.29 eV, or 6% of r²SCAN+rVV10's value. RPBE, without dispersion, has the same sign as r²SCAN+rVV10."}], "notes": ["In the search for the surface with 1 acac on its Mo atom, the learned potential met a form 1.54 eV below the given one, in which a ligand broke up or bonded to another atom than a metal's, and which DFT didn't calculate. That form was passed over, so the state may be metastable.", "In the surface with 1 acac on its Mo atom one acac has a Bader charge of -1.8, so the surface has reduced it, and it's no longer a plain singly charged anion.", "For Mo(acac), a form whose total moment is 2 μB larger lies only 0.13 eV higher in r²SCAN+rVV10. The other methods didn't calculate it."], "states": {"about": "All of these are r²SCAN+rVV10's, unless a key names another method. An atom's number is its place in the cell, and a bonded neighbour is any atom within about 1.3 times the sum of the covalent radii. Atoms' moments are Hirshfeld's. Where a molecule has no bound empty level, its LUMO is a state of its box. A d band's centre is taken from 10 eV below the Fermi level to 5 eV above. The dipole is the whole cell's, and is positive where its positive end is on top. Numbers differ from state to state. Positions are those of the reacting atom, its ligands and their bonded neighbours, or of the atoms around a vacancy, with the vacuum along +z.", "each": [{"state": "the starting surface", "formula": "Mo₇₆", "bonded_neighbours_Å": {"Mo76": "Mo63 2.39, Mo64 2.39, Mo68 2.76, Mo59 2.76"}, "bonds_that_tie_it_to_the_surface_Å": {"Mo76": [2.39, 2.39, 2.76, 2.76]}, "bader_charges_e": {"Mo76": -0.08}, "work_function_eV": 4.55, "d_band_centres_from_the_fermi_level_eV": {"Mo76": -0.06}, "dipole_e_Å": 0.25, "positions_Å": "Mo59 11.00 2.27 10.39; Mo63 9.42 4.45 10.30; Mo64 12.59 4.45 10.30; Mo68 11.00 6.63 10.39; Mo76 11.00 4.45 12.09"}, {"state": "the surface with 1 acac on its Mo atom", "formula": "Mo₇₆C₅H₇O₂", "other_starts_relaxed_by_dft_lie_higher_by_eV": [0.12, 0.12, 0.35], "bonded_neighbours_Å": {"Mo76": "O83 2.20, Mo63 2.36, Mo59 2.47, Mo64 2.56, Mo68 3.26"}, "bonds_that_tie_it_to_the_surface_Å": {"Mo76": [2.36, 2.47, 2.56, 3.26]}, "ligands'_bonds_to_metal_atoms_Å": ["acac: O77–Mo68 2.10, O77–Mo72 2.15, C78–Mo73 2.19, C80–Mo69 2.54, C80–Mo73 2.43, C81–Mo69 2.23, O83–Mo64 2.15, O83–Mo68 2.18, O83–Mo76 2.20"], "rise_from_its_starting_place_Å": 0.02, "bader_charges_e": {"Mo76": 0.23, "O77": -1.15, "O83": -1.18, "sum over the ligands": -1.82}, "work_function_eV": 4.16, "d_band_centres_from_the_fermi_level_eV": {"Mo76": -0.12}, "dipole_e_Å": 0.61, "positions_Å": "Mo59 11.03 2.15 10.34; Mo63 9.39 4.43 10.27; Mo64 12.51 4.38 10.35; Mo68 10.89 6.62 10.42; Mo69 14.16 6.71 10.42; Mo72 9.47 8.92 10.40; Mo73 12.68 8.99 10.37; Mo76 10.74 3.84 12.11; O77 10.68 8.05 11.94; C78 11.88 8.63 12.38; C79 11.69 9.69 13.42; C80 13.06 7.77 12.44; C81 13.21 6.31 12.39; C82 13.89 5.64 13.54; O83 11.99 5.64 12.02; H84 11.32 9.25 14.36; H85 10.94 10.42 13.09; H86 12.62 10.22 13.62; H87 13.86 8.24 13.01; H88 14.87 6.10 13.72; H89 14.06 4.58 13.32; H90 13.29 5.72 14.46"}, {"state": "Hacac", "formula": "C₅H₈O₂", "bonded_neighbours_Å": {"H1": "O8 1.03"}, "bader_charges_e": {"H1": 0.65, "O8": -1.2}}, {"state": "H₂", "formula": "H₂", "bonded_neighbours_Å": {"H1": "H2 0.74"}, "bader_charges_e": {"H1": 0.0, "H2": 0.0}}, {"state": "the surface without its Mo atom", "formula": "Mo₇₅", "work_function_eV": 4.85, "dipole_e_Å": 0.0}, {"state": "Mo(acac)", "formula": "MoC₅H₇O₂", "other_starts_relaxed_by_dft_lie_higher_by_eV": [0.0, 0.0, 0.1, 0.13, 0.13], "bonded_neighbours_Å": {"Mo1": "O8 1.91, O2 1.91"}, "bader_charges_e": {"Mo1": 1.08, "O2": -1.16, "O8": -1.16}, "moments_muB": {"molecule": 3.0, "Mo1": 3.38, "C3": -0.2, "C6": -0.2}, "homo_lumo_gap_eV": {"r²SCAN+rVV10": 1.08}, "positions_Å": "Mo1 8.75 6.30 6.72; O2 7.84 6.71 8.34; C3 8.09 7.86 8.98; C4 7.31 8.04 10.23; C5 9.00 8.82 8.51; C6 9.81 8.83 7.37; C7 10.72 9.96 7.05; O8 9.84 7.84 6.48; H9 6.24 8.01 10.03; H10 7.54 8.99 10.71; H11 7.52 7.23 10.94; H12 9.09 9.70 9.14; H13 10.66 10.75 7.80; H14 10.48 10.39 6.07; H15 11.76 9.62 6.99"}]}, "run_times": ["r²SCAN+rVV10 relaxation in our DFT code, with the learned potential PET-MAD choosing the steps, 5 runs (76 to 90 atoms): 732 to 2,200 s each on 32 vCPUs (AMD EPYC, AMD EPYC 9755, Intel Xeon).", "r²SCAN+rVV10 single point in our DFT code, with a search for lower electronic states, 5 runs (76 to 90 atoms): 703 to 1,638 s each on 32 vCPUs (AMD EPYC, AMD EPYC 9755, Intel Xeon).", "rev-vdW-DF2 single point in our DFT code, with a search for lower electronic states, 2 runs (75 to 76 atoms): 564 to 715 s each on 16 vCPUs (AMD EPYC).", "RPBE single point in our DFT code, with a search for lower electronic states, 2 runs (75 to 76 atoms): 452 to 505 s each on 16 vCPUs (AMD EPYC, Intel Xeon).", "search for low forms with the learned potential PET-MAD and D3(BJ), 2 runs (75 to 90 atoms): 1,471 to 1,865 s each on 16 vCPUs (AMD EPYC).", "anneals by molecular dynamics, and relaxations with a learned potential, and not DFT, 2 runs (75 to 90 atoms): 107 to 160 s each on one shared H100.", "rev-vdW-DF2 single point in our DFT code, with a search for lower electronic states (90 atoms): 630 s on 32 vCPUs (AMD EPYC 9755).", "RPBE single point in our DFT code, with a search for lower electronic states (90 atoms): 627 s on 32 vCPUs (AMD EPYC 9755).", "search for a molecule's low forms with the learned potential OrbMol-v2, 3 runs (2 to 15 atoms): 16 to 246 s each on 8 vCPUs (AMD EPYC).", "r²SCAN+rVV10 relaxation of a molecule in our DFT code, with the learned potential OrbMol-v2 choosing the steps, 8 runs (2 to 15 atoms): 10 to 396 s each on 16 vCPUs (AMD EPYC, Intel Xeon).", "r²SCAN+rVV10 single point of a molecule in our DFT code, with a search for lower electronic states, 2 runs (2 to 15 atoms): 37 to 48 s each on 8 vCPUs (AMD EPYC).", "rev-vdW-DF2 single point of a molecule in our DFT code, with a search for lower electronic states, 2 runs (2 to 15 atoms): 16 to 30 s each on 8 vCPUs (AMD EPYC).", "RPBE single point of a molecule in our DFT code, with a search for lower electronic states, 2 runs (2 to 15 atoms): 8 to 18 s each on 8 vCPUs (AMD EPYC).", "r²SCAN+rVV10 relaxation in our DFT code, with the learned potential PET-MAD choosing the steps (75 atoms): 216 s on 16 vCPUs (AMD EPYC).", "r²SCAN+rVV10 single point in our DFT code, with a search for lower electronic states (75 atoms): 1,522 s on 16 vCPUs (Intel Xeon).", "r²SCAN+rVV10 single point of a molecule in our DFT code, with a search for lower electronic states, 6 runs (15 atoms): 51 to 164 s each on 16 vCPUs (AMD EPYC, Intel Xeon).", "rev-vdW-DF2 single point of a molecule in our DFT code, with a search for lower electronic states (15 atoms): 43 s on 16 vCPUs (AMD EPYC).", "RPBE single point of a molecule in our DFT code, with a search for lower electronic states (15 atoms): 17 s on 16 vCPUs (AMD EPYC).", "r²SCAN+rVV10 single point of the bulk crystal in our DFT code, with a search for lower electronic states (1 atoms): 14 s on 16 vCPUs (AMD EPYC).", "rev-vdW-DF2 single point of the bulk crystal in our DFT code, with a search for lower electronic states (1 atoms): 10 s on 16 vCPUs (AMD EPYC).", "RPBE single point of the bulk crystal in our DFT code, with a search for lower electronic states (1 atoms): 9 s on 16 vCPUs (AMD EPYC)."]}